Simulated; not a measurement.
{"material": "amorphous W₅₀B₄₀Si₁₀", "nominal_atomic_percent": {"B": 40.0, "Si": 10.0, "W": 50.0}, "how_its_cells_were_made": "The learned potential PET-MAD-S 1.6 cooled 6 melts of about 100 atoms (starting temperature 4400 to 4500 K) at 120 K/ps, with its pressure corrected to DFT's, to 45% of their starting temperature, and then to 300 K in a few ps. VASP, in r²SCAN at one k-point, without spin, then relaxed each glass's atoms and volume at 0 K. So fast a quench leaves more disorder than a real glass has, and the composition may really crystallise or unmix.", "cell": "Number 1 of 6. One cell's values scatter about the glass's.", "atoms_in_the_cell": {"B": 40, "Si": 10, "W": 50}, "structure": {"method": "A learned potential's quench, relaxed in r²SCAN by VASP.", "cubic_cell_side_angstrom": 10.568, "positions_angstrom": {"B": [[2.84, 1.5, 2.4], [7.59, 10.35, 0.32], [2.57, 5.27, 6.29], [9.14, 7.19, 6.49], [4.05, 2.27, 7.23], [5.32, 5.06, 1.34], [0.27, 7.11, 2.5], [8.13, 6.25, 5.44], [5.8, 3.92, 3.6], [1.18, 1.27, 1.77], [9.82, 9.42, 8.36], [5.76, 9.21, 3.07], [4.47, 9.26, 1.7], [8.88, 4.67, 5.02], [8.09, 3.12, 5.72], [1.71, 4.37, 2.15], [2.02, 7.41, 2.47], [0.78, 4.79, 0.77], [2.08, 0.19, 6.66], [9.14, 0.86, 0.21], [1.7, 4.02, 5.45], [8.49, 4.16, 1.64], [4.52, 1.58, 5.61], [1.24, 1.33, 5.61], [3.96, 0.47, 6.77], [0.93, 5.99, 10.11], [5.55, 8.26, 6.51], [4.8, 7.5, 8.09], [1.08, 2.07, 9.1], [7.28, 1.52, 0.11], [2.21, 7.13, 5.84], [7.68, 5.77, 9.59], [10.25, 1.3, 2.73], [6.75, 4.71, 8.45], [7.07, 5.2, 0.74], [5.62, 2.76, 6.53], [3.31, 7.97, 1.51], [8.18, 8.71, 8.57], [9.9, 1.93, 9.53], [3.15, 0.69, 0.59]], "Si": [[7.98, 7.88, 2.05], [1.32, 8.65, 4.27], [4.87, 5.75, 3.6], [3.35, 4.42, 9.53], [7.79, 9.89, 4.14], [4.46, 2.37, 0.24], [8.79, 2.44, 7.64], [10.18, 9.21, 2.34], [6.87, 1.03, 6.7], [1.67, 9.12, 8.79]], "W": [[0.18, 0.8, 7.5], [8.14, 0.44, 8.82], [3.94, 8.48, 10.0], [10.15, 2.76, 1.15], [6.56, 7.66, 4.57], [2.88, 0.36, 4.56], [3.91, 3.62, 5.14], [3.07, 5.81, 0.92], [7.01, 6.98, 7.53], [8.37, 9.32, 6.48], [5.5, 0.11, 0.03], [5.35, 5.97, 9.79], [0.48, 8.53, 6.62], [4.86, 0.67, 2.55], [6.79, 8.23, 10.16], [10.28, 0.08, 4.49], [2.12, 3.4, 7.61], [5.9, 2.25, 8.82], [1.14, 7.96, 0.46], [8.88, 2.86, 3.59], [5.54, 7.29, 1.77], [10.3, 5.08, 3.19], [9.25, 9.06, 0.06], [6.4, 2.04, 4.46], [3.76, 8.16, 3.84], [8.13, 3.52, 9.92], [7.48, 5.49, 3.05], [0.13, 4.23, 9.1], [6.53, 4.72, 5.56], [9.9, 7.08, 8.71], [3.1, 0.86, 8.8], [2.22, 9.87, 2.16], [0.89, 0.25, 10.44], [8.07, 0.72, 2.19], [2.11, 2.88, 0.39], [4.7, 4.57, 7.57], [3.86, 3.57, 2.47], [0.35, 5.77, 6.08], [3.33, 8.88, 6.87], [2.3, 5.64, 3.93], [9.45, 5.99, 0.69], [6.5, 3.03, 1.67], [5.41, 10.07, 5.21], [8.71, 4.9, 7.35], [10.37, 3.03, 5.87], [4.37, 6.5, 5.93], [9.46, 7.69, 4.28], [1.34, 2.59, 3.68], [5.66, 9.78, 8.08], [2.29, 6.5, 8.33]]}}, "density": {"method": "The volume that VASP's r²SCAN gave after the learned potential's quench.", "known_error": "Against 31 measured amorphous metals it was 3% high on average, and its root-mean-square error in a change was 9%.", "g_per_cm3": 13.9}, "resistivity": {"method": "Calculated by the Kubo–Greenwood formula, in r²SCAN without spin, by our plane-wave PAW DFT code, at 500 eV on a shifted 3×3×3 mesh. The formula's delta function is broadened to a half-width of 0.1 eV at 1/e of its height. The conductivity is averaged over the axes. The structure is VASP's relaxed one, with no thermal motion, so the temperature enters only by the Fermi function. Spin–orbit coupling, localisation beyond the cell, and a real sample's impurities, voids and surfaces are left out.", "known_error": "It narrowly missed our bar on 93 measured amorphous metals with under 40% of Mn, Fe and Co. It was about 10% low on average, and the root-mean-square error of the logarithm was 26% (32% among films), against 53% for one constant. By a split made afterwards, the 71 that are based on transition metals give 21% against 28%, with 83% of clearly different pairs in the right order, where our bar is 85%. All ten that measure over 300 µΩ cm came out at 0.4 to 0.7 of that. Only one of the 93 held nitrogen, and none was a boride or phosphide of an early transition metal.", "cautions": ["Some of these results are doubtful; see the notes after them."], "at_300_k_microohm_cm": 208.0, "at_other_broadenings_microohm_cm": {"0.05 eV": 236.0, "0.2 eV": 188.0, "0.4 eV": 172.0}, "notes_on_the_results": {"cautions": ["In this cell, the program found no broadening at which the conductivity is level at 300 K.", "The ten checked alloys that were calculated at over 200 µΩ cm came out at 0.5 to 1.4 of their measured values, and mostly too low."]}}, "density_of_states": {"method": "Our sums over the same levels, in r²SCAN without spin, by our plane-wave PAW DFT code, each broadened by exp(−x²/s²) with s = 0.15 eV, and counting both spins.", "known_error": "It wasn't checked against measurements. A measured Sommerfeld coefficient is larger than the bare one, by the electrons' coupling to vibrations and spins.", "at_the_fermi_level_per_ev_and_atom": 0.35}, "run_times": ["r²SCAN ground state and Kubo–Greenwood sums in our DFT code (100 atoms): 115 s on 16 vCPUs (AMD EPYC)."]}